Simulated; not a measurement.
{"title": "Dissociative adsorption, on bare Pt(111): GeH₄ dissociates at its bond to H", "sort": "dissociative adsorption", "process": "Steps of this sort occur in chemical vapour and atomic layer deposition. These molecules and this surface are one of many combinations that were calculated for comparison, and need not be a working process.", "equation": "GeH₄ → GeH₃* + H*", "notation": "A star marks what is bound to the surface.", "surface": "bare Pt(111)", "molecules": ["GeH₄, germane"], "series": [{"series": "on several surfaces: GeH₄ dissociates at its bond to H", "what_changes": "the surface", "here": "bare Pt(111)"}, {"series": "on bare Pt(111): MH₄ dissociates at its bond to H", "what_changes": "the central atom M", "here": "Ge"}], "method": {"slab": "The slab was cut from the bulk crystal, with 4 atomic layers. The lowest 2 are held at the bulk's places. The cell has r²SCAN+rVV10's own lattice constants. For this record DFT relaxed all but the 32 held atoms of the slab's 64 (Pt₆₄), in a periodic cell of 11.10 by 11.10 Å at 120° (1.07 nm²) that is 25 Å high.", "dft": "Plane-wave PAW DFT in our DFT code, with a cutoff of 570 eV (around which the plane waves fade out), a 3×3 mesh of k-points centred on Γ, Gaussian smearing of 0.2 eV and a dipole correction. Each gas is one molecule in a box, at the same cutoff. Structures were converged on r²SCAN+rVV10's own forces, to 0.03 eV/Å unless a doubt says otherwise, by our optimiser, in which a learned potential only chooses the next point. Each energy is then a single point with a search for lower electronic states, magnetic ones included. The values in rev-vdW-DF2 and RPBE are such single points on r²SCAN+rVV10's structures, and not those methods' own minima or saddles. RPBE has no dispersion term, so can put a state that dispersion binds, as it does a large adsorbed molecule, far too high.", "search": "Paths were searched with the potential PET-MAD (PET-MAD-S 1.6, learned from r²SCAN without spin), with D3(BJ) added. From 6 choices of reacting atoms it relaxed 160 poses with the bonds half made, tried to climb from 22 of them to saddles, and drove the bonds from 20 other starts, and found 20 paths, repeats included. The choices were of these sorts: over one Pt atom; with the molecule's Ge brought to a Pt atom bonded to nine Pt, and its H to a Pt atom bonded to nine Pt; with only the ligand brought to a Pt atom bonded to nine Pt. A second learned potential made 86 further searches for saddles and relaxed 200 poses of the adsorbed gas. One of the lowest paths was then tried in DFT. A lower path, or another reaction altogether, may exist. Any barrier between the gas and the path's start wasn't searched for in DFT.", "zero_point_terms": "They are harmonic, from the vibrations of 7 atoms at and around the reacting bonds, with all the others held. Each is for r²SCAN+rVV10's own states, and needn't suit a method whose value is between others."}, "known_errors": ["This sort of step missed our check against measurements. Against 10 barriers from the gas to the dissociation of H₂, CH₄ and NH₃ on elemental metals, derived from experiments, r²SCAN+rVV10 was off by 0.34 eV on average (55% of their mean size), and too low in 9. Of 24 differences over 0.3 eV between those cases, r²SCAN+rVV10 had the right sign in 24, and was off by 0.26 eV (35%) on average. Most of the references are for a rigid face, where ours relaxes. That of H₂ on Ru is on the way in from the gas, where ours is a later saddle. No precursor was checked.", "In 97 random steps of this kind, searched with one potential, a second search with twice the tries found a path more than 0.1 eV lower, or one with no barrier, in 16, where barriers averaged 0.9 eV. Three slower ones hadn't ended, and neither search can find a mechanism that wasn't among its routes.", "On our structures, mostly of non-metals, VASP's single points repeated 133 of r²SCAN+rVV10's barriers to 0.008 eV on average (1% of their mean size), and 159 reaction energies to 0.012 eV (1%). A finer k-mesh moved such values by under 0.01 eV on average (under 1%), and by 0.17 eV at most.", "Energies are electronic ones, extrapolated to no smearing, with no zero-point, thermal or entropy terms and no spin–orbit coupling. They hold for this slab and coverage, and the slab's size wasn't varied for this case."], "doubts": ["Some of these results are doubtful; see the notes after them."], "reacting_bonds": {"site_and_mechanism": "with the molecule's Ge brought to a Pt atom bonded to nine Pt, and its H to a Pt atom bonded to nine Pt", "bonds_to_break": ["Ge65–H66"], "pairs_that_the_search_drew_together": ["Ge65–Pt60", "H66–Pt57"]}, "outcome": "No barrier was found along this path. DFT followed it downhill to the reacted state. It starts 0.24 eV below the reactants apart, with the gas's nearest atom 3.2 Å from one of the surface's.", "values": [{"quantity": "barrier from the path's start to its end", "definition": "No saddle was found, in r²SCAN+rVV10. The other methods didn't test that.", "eV": {"r²SCAN+rVV10": 0.0}}, {"quantity": "reaction energy, with further reactions", "definition": "The energy of the path's end less that of the reactants apart. It's negative where the step releases energy. The product is the minimum in which this path ends, and may not be the lowest. It isn't that of the equation as written, since other bonds have changed too (in the path's end, Pt57–Ge65, Pt59–H68 and Pt60–H68 formed, and Ge65–H68 parted).", "eV": {"r²SCAN+rVV10": -2.83, "rev-vdW-DF2": -2.41, "RPBE": -1.63}, "agreement": "The slab's 2 methods with dispersion agree on the sign, and span 0.42 eV, or 15% of r²SCAN+rVV10's value. RPBE, without dispersion, has the same sign as r²SCAN+rVV10.", "zero_point_term_to_add_eV": {"r²SCAN+rVV10": -0.07}}, {"quantity": "reaction energy to the lowest product found", "definition": "The same equation's energy, to the lowest product of a separate search over sites and conformers, which a learned potential proposed and DFT relaxed. No path to that product was calculated. This case's series take this value. Its route or site, before it relaxed: with only the ligand brought to a Pt atom bonded to nine Pt. In it Ge65 is bonded to H68, H66, H69 and Pt57; H67 is bonded to Pt55, Pt56 and Pt60.", "eV": {"r²SCAN+rVV10": -1.92, "rev-vdW-DF2": -1.62, "RPBE": -0.96}, "agreement": "The slab's 2 methods with dispersion agree on the sign, and span 0.30 eV, or 16% of r²SCAN+rVV10's value. RPBE, without dispersion, has the same sign as r²SCAN+rVV10."}], "states": {"about": "All of these are r²SCAN+rVV10's, unless a key names another method. An atom's number is its place in the cell, and a bonded neighbour is any atom within about 1.3 times the sum of the covalent radii, which at a saddle can be a mere contact. Energies count from the surface before the step, with any arriving gas far away. Stiff vibrations are the harmonic ones above 1300 cm⁻¹, of the atoms around the reacting bonds alone. Where a molecule has no bound empty level, its LUMO is a state of its box. A d band's centre is taken from 10 eV below the Fermi level to 5 eV above. The dipole is the whole cell's, and is positive where its positive end is on top.", "in_order": [{"state": "the surface before the step", "is": "a minimum", "bonded_neighbours_Å": {"Pt57": "9 Pt at 2.78 to 2.79", "Pt60": "9 Pt at 2.77 to 2.79"}, "bader_charges_e": {"Pt57": -0.05, "Pt60": -0.05}, "work_function_eV": 5.82, "d_band_centres_from_the_fermi_level_eV": {"Pt57": -2.42, "Pt60": -2.43}, "dipole_e_Å": 0.0}, {"state": "the arriving gas", "is": "a molecule of GeH₄", "lengths_Å": {"Ge65–H66": 1.52}, "stiff_vibrations_per_cm": [2166, 2175, 2175, 2175], "bonded_neighbours_Å": {"Ge65": "H67 1.52, H69 1.52, H68 1.52, H66 1.52", "H66": "Ge65 1.52"}, "bader_charges_e": {"Ge65": 1.32, "H66": -0.33}, "homo_lumo_gap_eV": {"r²SCAN+rVV10": 8.5}}, {"state": "the path's start", "is": "no minimum, but the point from which DFT's free relaxation began, as the potential's search placed it", "energy_eV": -0.24, "lengths_Å": {"Ge65–H66": 1.53, "Ge65–Pt60": 4.21, "H66–Pt57": 3.23}}, {"state": "the path's end", "is": "a minimum", "energy_eV": -2.83, "lengths_Å": {"Ge65–H66": 3.01, "Ge65–Pt60": 2.4, "H66–Pt57": 1.75}, "stiff_vibrations_per_cm": [1367, 1377, 2080, 2090], "bonded_neighbours_Å": {"Pt57": "H66 1.75, Ge65 2.40, 9 Pt at 2.79 to 2.91", "Pt60": "H68 1.75, Ge65 2.40, 9 Pt at 2.79 to 2.91", "Ge65": "H69 1.53, H67 1.53, Pt57 2.40, Pt60 2.40", "H66": "Pt58 1.74, Pt57 1.75"}, "bader_charges_e": {"Pt57": -0.21, "Pt60": -0.21, "Ge65": 1.17, "H66": -0.02, "sum over the atoms from the gas": 0.54}, "work_function_eV": 5.32, "dipole_e_Å": 0.28, "other_bonds_since_the_reactants": "Pt57–Ge65, Pt58–H66, Pt59–H68 and Pt60–H68 formed, and Ge65–H68 parted"}]}, "structures": {"about": "Positions in Å of the reacting groups and the atoms that hold them, with the vacuum along +z. The slab is periodic in its plane, so two bonded atoms may be printed a cell apart. The minima and saddles are r²SCAN+rVV10's.", "the path's start": "Pt57 5.55 6.41 12.80; Pt58 4.17 8.82 12.79; Pt59 8.33 1.61 12.79; Pt60 6.94 4.01 12.80; Ge65 6.41 4.48 16.94; H66 5.92 5.43 15.85; H67 7.87 4.79 17.27; H68 6.28 3.04 16.46; H69 5.57 4.67 18.20", "the path's end": "Pt57 5.53 6.42 12.97; Pt58 4.14 8.84 12.85; Pt59 8.34 1.57 12.85; Pt60 6.94 3.98 12.97; Ge65 6.25 5.21 14.91; H66 5.00 7.78 13.94; H67 7.35 5.84 15.78; H68 7.85 2.85 13.94; H69 5.17 4.59 15.80"}, "notes_on_the_results": {"doubts": ["The program warned of the electronic state or energy of the lowest product (unconfirmed nonmagnetic state).", "By the path's end, Pt57–Ge65, Pt59–H68 and Pt60–H68 formed, and Ge65–H68 parted too. The equation doesn't show that, and the energies include it.", "The program warned of the electronic state or energy of the surface before the step (unconfirmed nonmagnetic state).", "The program warned of the electronic state or energy of the path's start (unconfirmed nonmagnetic state).", "The program warned of the electronic state or energy of the path's end (unconfirmed nonmagnetic state)."]}, "run_times": ["search for the step's paths with the learned potential PET-MAD and D3(BJ) (69 atoms): 1,061 s on 16 vCPUs (AMD EPYC).", "first guesses at the step's saddles with the learned potential PET-MAD and D3(BJ) (69 atoms): 356 s on 16 vCPUs (AMD EPYC).", "searches for saddles and their ends with a learned potential, and not DFT, 2 runs (69 atoms): 12 to 24 s each on one shared H100.", "relaxations with a learned potential, and not DFT, 2 runs (69 atoms): 30 to 38 s each on one shared H100.", "checks of the proposed structures with the learned potential PET-MAD and D3(BJ), 2 runs (69 atoms): 16 to 29 s each on 8 vCPUs (Intel Xeon).", "r²SCAN+rVV10 relaxation in our DFT code, with the learned potential PET-MAD choosing the steps, 2 runs (64 to 69 atoms): 84 to 201 s each on 16 vCPUs (AMD EPYC, Intel Xeon).", "r²SCAN+rVV10 single point in our DFT code, with a search for lower electronic states, 4 runs (64 to 69 atoms): 1,506 to 3,081 s each on 16 vCPUs (AMD EPYC, AMD EPYC 9755).", "r²SCAN+rVV10 relaxation of a molecule in our DFT code, with the learned potential PET-MAD choosing the steps (5 atoms): 27 s on 8 vCPUs (AMD EPYC).", "r²SCAN+rVV10 single point of a molecule in our DFT code, with a search for lower electronic states (5 atoms): 29 s on 8 vCPUs (AMD EPYC).", "r²SCAN+rVV10 search for saddles and their ends in our DFT code, with the learned potential PET-MAD choosing the steps (69 atoms): 2,756 s on 16 vCPUs (Intel Xeon).", "search for the lowest product with the learned potential PET-MAD and D3(BJ) (69 atoms): 228 s on 16 vCPUs (AMD EPYC).", "rev-vdW-DF2 single point in our DFT code, with a search for lower electronic states, 3 runs (64 to 69 atoms): 333 to 581 s each on 16 vCPUs (AMD EPYC, Intel Xeon).", "RPBE single point in our DFT code, with a search for lower electronic states, 3 runs (64 to 69 atoms): 292 to 925 s each on 16 vCPUs (AMD EPYC, Intel Xeon).", "rev-vdW-DF2 single point of a molecule in our DFT code, with a search for lower electronic states (5 atoms): 22 s on 8 vCPUs (AMD EPYC).", "RPBE single point of a molecule in our DFT code, with a search for lower electronic states (5 atoms): 14 s on 8 vCPUs (AMD EPYC).", "r²SCAN+rVV10 force constants by finite differences in our DFT code, 2 runs (64 to 69 atoms): 392 to 2,281 s each on 16 vCPUs (AMD EPYC, Intel Xeon).", "r²SCAN+rVV10 force constants by finite differences in our DFT code (5 atoms): 126 s on 8 vCPUs (AMD EPYC)."]}